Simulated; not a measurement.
{"formula": "CuGa2Te4", "space_group": "P-42m", "property": "optical response and colour of a metal", "method": {"name": "r²SCAN+rVV10", "program": "dft", "known_error": "In our tests on 21 metals, its reflectance near 633 nm missed the measured one by 4 percentage points in the median, but by 19 to 28 in copper, TiN and AuAl₂, and in an earlier test by 38 in VN."}, "notes": ["The spectrum is that of independent particles, without local fields or spin–orbit coupling. The free electrons' damping isn't calculated, but taken as 0.1 eV. The transitions between bands are smeared by 0.1 eV, and their lifetimes, which would smooth peaks and dips, are left out.", "A reflectance is a flat surface's at normal incidence, and the colour is that of its mirror reflection in daylight. They and ε are means over polarisations. The film is free-standing and has that mean ε, and the sunlight is AM1.5G. The sphere is far smaller than the wavelength, and a value for a range is a mean over photon energy.", "The lowest plasmon is taken as the first energy at which ε₁ rises through zero with an ε₂ under 2, or under 5 if that zero is sharp. The strongest peak of energy loss can lie far higher. Over 8 eV ε₁ often grazes zero, so the plasmon can be many eV wide, and another zero could have counted. Its energy hasn't been tested against measurement."], "values": {"unscreened_plasma_energy_of_free_electrons_eV": 2.85, "least_unscreened_plasma_energy_over_polarisations_eV": 2.23, "polarisation_of_plasmon_and_onset": "across c", "lowest_plasmon_eV": 15.87, "interband_onset_eV": null, "reflectance_percent": {"450 nm": 32, "550 nm": 28, "633 nm": 22, "650 nm": 22}, "permittivity_at_633_nm": {"ε1": 7.7, "ε2": 1.8}, "interband_ε2": {"0.5 eV": 12, "0.75 eV": 4.9, "1 eV": 2.2, "1.25 eV": 2.0, "1.5 eV": 2.0, "2 eV": 1.8, "3 eV": 7.0, "5 eV": 11}, "colour_CIELAB": {"L*": 59, "a*": -4, "b*": -7, "C*": 8}, "sunlight_absorbed_by_an_opaque_piece_percent": 68, "daylight_through_a_10_nm_film_percent": 63, "width_of_hyperbolic_range_eV": 0.2, "absorption_of_a_small_sphere_in_water_um2_per_um3": {"400 to 700 nm": 5.7, "700 to 1350 nm": 11}, "mean_interband_ε2_from_800_to_2500_nm": 3.8}, "structure": {"cell": {"a": 5.719, "c": 6.178}, "sites": [["Cu", "1a", 0, 0, 0], ["Ga", "2f", 0.5, 0, 0.5], ["Te", "4n", 0.2627, 0.2627, 0.2312]], "relaxed_in": "r²SCAN+rVV10", "starting_structure": "a calculated one from the Alexandria database"}, "ground_state": {"method": "r²SCAN+rVV10", "program": "dft", "energy_above_hull_meV_per_atom": 42, "magnetic_order": "none"}, "notes_on_the_results": {"notes": ["The free electrons' plasma energy is 2.85 eV (3.1 across c and 2.2 along c). The plasmon is given for light polarised across c, where the crystal conducts best. That polarisation's ε₁ first rises through zero at 1.27 eV, but with an ε₂ of 2.7 that is too damped to count as a plasmon. With such a loss a zero counts only if its width is under a fifth of its energy, and this one's width is 0.40 eV. The lowest zero that is sharp, or has little loss, is the plasmon at 15.87 eV. By axis, the lowest plasmons are: none under 8 eV (a zero at 1.27 eV is too damped) across c and 0.80 eV along c.", "Up to 8 eV, the mean ε₂ of the transitions between bands has a local peak of 13 at 4.6 eV. For light polarised across c, the ε₂ of the transitions between bands is already over 1 at 0.3 eV, the lowest energy that is looked at, so no onset is given. A clear window, in which it stays under 1 just above the plasmon, is looked for only where the plasmon lies under 5 eV.", "At 633 nm, by axis, ε is 6.0 + 1.8i across c and 11 + 2.0i along c. Depending on the polarisation, it reflects 19% across c and 30% along c, a contrast of 11 points.", "Between 0.5 and 5 eV, a small sphere of it in water absorbs with its most prominent peak at 1.09 eV, where its cross-section for each volume is 24 μm² per μm³ and ε is −3.1 + 3.3i for the polarisation that absorbs most. By 5 eV that cross-section has risen further, to 40. The sphere's plasmon needs ε₁ near −3.5 and a small ε₂.", "From 0.87 eV to 1.07 eV the crystal is hyperbolic: ε₁ is negative for one polarisation and positive for another, and in both larger in size than ε₂. The loss matters least at 0.90 eV, where ε is −9.0 + 5.3i across c and 2.5 + 1.5i along c. Its lower end is set by the positive ε₁, and just beyond it ε is 1.6 + 1.7i along c. Its upper end is set by the negative ε₁, and just beyond it ε is −3.3 + 3.3i across c."]}, "run_times": {"this_property": ["r²SCAN+rVV10 single point with independent-particle optics (7 atoms, 288 k-points, 144-point k-mesh for the optics, 111 bands, k·p interpolation between the k-points): 64 s on 4 vCPUs (AMD EPYC)."]}}